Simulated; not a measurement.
{"formula": "K2NaIrO6", "space_group": "Fm-3m", "property": "effective masses", "method": {"name": "r²SCAN without spin–orbit coupling or phonons, as the bare bands' conductivity masses, averaged over each edge's carriers at 300 K", "program": "The DFT code and BoltzTraP2 26.3.1"}, "notes": ["The distance to the next band is the least at one k-point, among the states within 0.1 eV of the edge.", "Spin–orbit coupling on its heavy atoms can change the masses markedly."], "caution": "Some of these results are doubtful; see the notes after them.", "values": {"electron_mass_mₑ": 1.2, "electron_density_of_states_mass_mₑ": 2.8, "effective_density_of_conduction_states_at_300_K_per_cm3": 1.2e+20, "conduction_bottom_at": "X", "distance_to_the_next_conduction_band_eV": 0.55, "hole_mass_mₑ": 3.7, "hole_density_of_states_mass_mₑ": 12, "effective_density_of_valence_states_at_300_K_per_cm3": 1.1e+21, "valence_top_at": "Γ", "distance_to_the_next_valence_band_eV": 0.0}, "structure": {"cell": {"a": 8.277}, "sites": [["K", "8c", 0.25, 0.25, 0.25], ["Na", "4a", 0, 0, 0], ["Ir", "4b", 0.5, 0.5, 0.5], ["O", "24e", 0.2783, 0, 0]], "relaxed_in": "r²SCAN", "starting_structure": "a calculated one from the Alexandria database"}, "ground_state": {"method": "r²SCAN", "program": "dft", "energy_above_hull_meV_per_atom": 74, "magnetic_order": "none"}, "notes_on_the_results": {"notes": ["Three bands meet at the valence top, to within 5 meV.", "The gap of these bands, 0.45 eV, is well under HSE06's with spin–orbit coupling, 1.20, so their edges may be other states than the real ones, or have other shapes.", "The remaining notes are on the crystal's structure and ground state.", "In r²SCAN, a gap as narrow as this crystal's is often half the real one, or less."], "on_the_method": {"known_error": "We have no test on bands as narrow as its holes', whose masses depend strongly on the functional, and whose real carriers often hop as small polarons."}}, "run_times": {"this_property": ["r²SCAN single point with band energies, 3 runs (10 atoms, 6×6×6 k-mesh): from 10 s (bands at 20 k-points) to 22 s (bands at 116 k-points) on 4 vCPUs (Intel Xeon), summing to 50 s.", "r²SCAN single point with band energies, 2 runs (10 atoms, 6×6×6 k-mesh, bands at 320 k-points): 7 to 8 s each on 16 vCPUs (Intel Xeon).", "BoltzTraP2, band interpolation and Boltzmann transport (10 atoms, 6 bands, 219 irreducible k-points): 10 s on 4 vCPUs (Intel Xeon).", "Together these used 8.0 vCPU-minutes."]}}